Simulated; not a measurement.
{"defect": "a vacancy of O", "place": "5.6 Å into the amorphous SiO₂ from interface 2, relaxed Si₀.₂₅Ge₀.₇₅(001) under SiO₂", "stack": "SiO₂ on relaxed Si₀.₂₅Ge₀.₇₅(001)", "series": ["the O vacancy in a stack of SiO₂ on relaxed Si₀.₂₅Ge₀.₇₅(001), by its depth at interface 2, relaxed Si₀.₂₅Ge₀.₇₅(001) under SiO₂"], "model": "The clean cell has 212 atoms and is 11.2 × 11.2 Å in the plane. It repeats 18 Å of Si₀.₂₅Ge₀.₇₅ and 12 Å of amorphous SiO₂, with no vacuum. In the plane the Si₀.₂₅Ge₀.₇₅ has r²SCAN's lattice constant (a = 5.611 Å). The alloy is ordered, but its atoms that bond to the film's anions are all Si, and those that bear H are Ge. Its band edges are those of a 16-atom cell of another order, which in r²SCAN lay within 0.06 eV (about 10% of the gap) of the mean of six random 64-atom ones. The film is one small, fully bonded network of about 2.2 g/cm³, which stands in for the glass. The channel's atoms with one, two and three bonds to O number 5, 2 and 1 at interface 1, and 4, 3 and 2 at interface 2. The cell has the bonds of a model of SiO₂ on relaxed Si₀.₅Ge₀.₅(001). That is one of 48 networks that were annealed by switching bonds under a model of springs, with four H atoms on chosen sorts of site. The learned potential PET-MAD relaxed the lowest, and r²SCAN chose among eight for a low energy, a clean gap, a small field in the channel and a usual density. The cell was aged until 47 anneals and pushes with PET-MAD proposed nothing that r²SCAN put 0.01 eV lower. r²SCAN then relaxed its atoms and its period. A real interface has many local structures, and this is only one. The alloy's order has two planes of pure Ge and two of half Ge in turn, which a trend with depth will follow.", "method": "Plane-wave PAW DFT in our DFT code, with waves that fade out about a cutoff of 510 eV and end at 561, the one k-point (¼, ¼, ¼) and 0.01 eV of Gaussian smearing. The meta-GGA r²SCAN and the screened hybrid HSE06 each relaxed all the atoms, at a fixed lattice. The learned potential PET-MAD, which knows no charge, relaxed 48 starts near this site and proposed 14 forms. Rough neutral single points, and then the relaxed states' orbitals, suggested which charges could be stable with the Fermi level between about -1.6 and 2.5 eV on HSE06's scale below. No charge past ±4 was tried, nor past ±2 in a cell that differs from the clean one only by an O atom or an added H. r²SCAN relaxed the likeliest forms, and some that were built by rule, with the charge +2, +1 or 0. In each charge that it held, it also relaxed any new form among the lowest two that another learned potential found from those forms and 32 or more distortions. That search had two rounds, whose starts and forms are counted together, repeats included. The second had more and other distortions, and handed up to twice as many forms to r²SCAN. HSE06 relaxed the lowest of them and further starts, with the charge +1 or 0. Each charge's lowest state was then solved again, in every functional, with a free spin and a search for lower electronic states. A charge counts only if it stays at the defect. Its periodic images are removed by this study's own solution of Komsa and Pasquarello's model, with a Gaussian charge and a fitted dipole between layers of calculated permittivity, lined up at the far atoms. As a check, HSE06 relaxed each state again in a cell of twice the area, without that search. A layer's band edges are calculated apart, in the same functional on a k-mesh, and lined up by the potential at its inner atoms. They are the bulk material's, and lack a thin layer's confinement, though a monolayer's are those of the lone sheet. A crystal's have r²SCAN's shift from spin–orbit coupling, which nothing else has, and a glass's lie in the tails of its bands. No energy has vibrations or temperature.", "known_errors": "Against 10 measured levels of dangling bonds at Si and SiC under SiO₂, HSE06 was 0.58 eV off on average (28% of the gap). That failed our check, as it did no better between like cases than predicting no change. On Si its +1/0 levels were on average 0.31 eV too low (28%), and its 0/−1 levels 0.13 eV too high (12%). On SiC those of a C adatom over a second-layer C, which may not be the measured centre, were 2.01 eV too high (62%). Against 46 measured levels of main-group defects in bulk crystals, placed in the middle of such stacks' channels, HSE06 gave a value for 43, and was 0.13 eV off on average (7% of the gap). That missed our marks, but beat predicting no change between like cases. Against 24 measured levels of transition metals placed likewise, HSE06 was 0.18 eV off on average (13% of the gap). That passed our check. Against 9 measured levels in insulators, which are less surely assigned, HSE06 gave a value for 7, and was 0.54 eV off on average (8% of the insulator's calculated gap), mostly too low. That missed our marks, but beat predicting no change between like cases. Against 36 measured valence offsets at insulators, HSE06 was 0.73 eV off on average (36% of their size), mostly too low. That missed our marks, but beat predicting no change between like cases. HSE06's isotropic hyperfine couplings were a median of 22% from 9 measured ones. That missed our marks, but beat predicting no change between like cases. This stack's HSE06 barrier for electrons from Si₀.₂₅Ge₀.₇₅ into amorphous SiO₂, as a mean over its interfaces, is 0.81 eV (26%) under one laboratory's measurement. A 4×4 k-mesh moved r²SCAN's formation energies of seven defects by up to 0.03 eV (about 1%) in a stack on Si that is 12 Å wide, and a Si vacancy's by 0.18 eV (about 5%) in one of 11 Å. The search for forms had one round unless the method says two, and it can miss a lower one, above all in a glass. After one round, a harder search put some charge over 0.1 eV lower in r²SCAN in 18 of 70 random defects, by 0.55 eV on average (19% of those formation energies) and up to 1.3. After two, a third round did so in 8 of 50 others, by 0.47 eV on average (23% of those formation energies) and up to 1.0. A state with fewer than two unpaired electrons had our DFT code's light search for lower electronic states, and its standard one lowered none of 180 such states. In 139 defects, VASP's r²SCAN levels on the same structures differed by 0.02 eV on average (0.8% of the first layer's HSE06 gap).", "notes": ["None of the other charges that were tried gave HSE06 a deep level in that range. This cell can't show a shallow level.", "The defect may have further levels in its own layer's wider gap, since a charge whose orbital lies in the bands of Si₀.₂₅Ge₀.₇₅ can't be kept on it here."], "conventions": "Edges, levels and orbitals count from each functional's own valence edge of Si₀.₂₅Ge₀.₇₅, where that layer comes nearest to the defect. A formation energy has the Fermi level there, and exchanges atoms with O₂ molecules. Atoms keep their numbers in the clean stack. The near atoms' places count from the defect's centre, with z across the layers. Each is at its periodic image nearest that, so a bond may cross the cell's edge. An IAO charge is an atom's charge in our DFT code's intrinsic atomic orbitals.", "the_site_in_the_clean_stack_in_HSE06": {"atoms": [{"atom": "O176", "bonds_angstrom": ["Si 1.610", "Si 1.614"], "bond_angles_degrees": [149.6], "iao_charge": -0.92}], "distances_between_its_neighbours_angstrom": [3.11]}, "band_edges_eV": {"HSE06": {"Si₀.₂₅Ge₀.₇₅": {"valence": 0.0, "conduction": 0.83}, "amorphous SiO₂": {"valence": -4.39, "conduction": 3.09}}, "HISS": {"Si₀.₂₅Ge₀.₇₅": {"valence": 0.0, "conduction": 1.11}, "amorphous SiO₂": {"valence": -4.94, "conduction": 3.61}}, "TASK": {"Si₀.₂₅Ge₀.₇₅": {"valence": 0.0, "conduction": 0.82}, "amorphous SiO₂": {"valence": -4.14, "conduction": 4.36}}, "r²SCAN": {"Si₀.₂₅Ge₀.₇₅": {"valence": 0.0, "conduction": 0.48}, "amorphous SiO₂": {"valence": -3.75, "conduction": 2.61}}, "G₀W₀ from HSE06, in the bulk crystal, on HSE06's scale, with no like correction to the defect's levels": {"known_error": "G₀W₀'s edges aren't shown to be better than the hybrids'. It has no vertex terms or vibrations, its gap of Si is 1.41 eV, or 26% over the 1.12 measured at room temperature, and a start from r²SCAN made seven crystals' gaps 6 to 15% narrower.", "Si₀.₂₅Ge₀.₇₅": {"valence": -0.53, "conduction": 0.48}}}, "lowest held charges as the Fermi level rises through the gap of Si₀.₂₅Ge₀.₇₅": {"HSE06": ["0"], "HISS": ["0"], "TASK": ["0"], "r²SCAN": ["0"]}, "charge_states": [{"charge": "0", "formation_energy_eV": {"HSE06": 5.53, "HISS": 5.99, "r²SCAN": 5.71}, "in_HSE06": {"net_spin_moment_mu_B": 0, "atoms": [{"atom": "Si120", "bonds_angstrom": {"O159": 1.64, "O206": 1.641, "O199": 1.655, "Si130": 2.454}, "bond_angles_degrees": [99.5, 104.6, 105.1, 107.5, 111.0, 127.9], "iao_charge": 1.37, "iao_charge_in_the_clean_stack": 1.83}, {"atom": "Si130", "bonds_angstrom": {"O204": 1.612, "O166": 1.621, "O174": 1.628, "Si120": 2.454}, "bond_angles_degrees": [103.6, 104.2, 106.1, 106.3, 115.6, 119.5], "iao_charge": 1.41, "iao_charge_in_the_clean_stack": 1.85}], "distances_across_the_defect_angstrom": {"Si120–Si130": 2.45}, "new_bonds_angstrom": {"Si120–Si130": 2.45}, "largest_move_of_a_host_atom_angstrom": {"within 5 Å": 0.53, "beyond": 0.19}, "localised_orbitals": [{"eV": -3.47, "spin": "both", "filling": 1.0, "share_on_the_near_atoms": 0.84, "largest_shares": {"Si120": 0.21, "Si130": 0.21, "O206": 0.1, "O159": 0.09}}], "included_correction_for_periodic_images_eV": 0.0, "near_atoms_angstrom": {"Si130": [0.96, -0.65, -0.21], "Si120": [-1.42, -0.02, -0.16], "O166": [1.86, -0.45, 1.12], "O174": [1.82, -0.03, -1.44], "O159": [-1.74, 0.54, -1.67], "O204": [0.94, -2.23, -0.51], "O199": [-2.16, 1.07, 0.85], "O206": [-2.09, -1.5, -0.02], "O169": [-0.45, 2.66, -1.41], "O148": [0.34, -0.26, 3.17], "Si131": [1.82, -0.72, 2.7], "Si139": [-1.71, 2.06, -2.2], "O184": [2.23, 2.47, -1.1], "Si134": [2.89, 1.14, -1.73], "Si140": [-2.16, -2.85, -0.94], "Si129": [0.95, 3.41, -1.31], "Si142": [0.61, -3.79, -0.54]}}, "change of HSE06's formation energy in a cell of twice the area, eV": -0.02, "higher_forms_without_the_electronic_search": {"r²SCAN": [{"eV_higher": 2.4, "net_spin_moment_mu_B": 0, "new_bonds_angstrom": {"Si120–O197": 1.82}}]}}], "to_add_to_HSE06's_formation_energies_eV": {"with O from amorphous SiO₂ that is in equilibrium with the element Si": -4.29}, "HSE06's levels beyond that range, without the electronic search, eV": {"+1/0": -1.81}, "charges_tried_and_not_held": {"r²SCAN": {"+2": "a hole lay in the stack's own filled states, wholly or in part"}}, "agreement_of_the_functionals": {"formation_energies_of_one_sign": "1 of 1"}, "run_times": ["r²SCAN relaxation in our DFT code (212 atoms): 55 s on 16 vCPUs (AMD EPYC).", "search of the defect's forms with the learned potential PET-MAD, 2 runs (211 atoms): 166 to 211 s each on 16 vCPUs (Intel Xeon).", "r²SCAN single point with a search for lower states in our DFT code (212 atoms): 140 s on 16 vCPUs (AMD EPYC).", "r²SCAN rough single points on the proposed forms in our DFT code, 2 runs (211 atoms): 132 to 162 s each on 16 vCPUs (AMD EPYC, Intel Xeon).", "r²SCAN relaxation in our DFT code, 15 runs (211 to 212 atoms): 12 to 26 s each on one H100.", "relaxations with a learned potential, and not DFT, 6 runs (211 atoms): 7 to 14 s each on one shared H100.", "r²SCAN single point with a search for lower states in our DFT code, 4 runs (211 atoms): 15 to 36 s each on one H100.", "HSE06 relaxation in our DFT code (212 atoms): 328 s on 16 vCPUs (AMD EPYC).", "HSE06 single point with a search for lower states in our DFT code (212 atoms): 38 s on one H200.", "HSE06 relaxation in our DFT code, 3 runs (211 to 423 atoms): 16 to 45 s each on one H100.", "HSE06 single point with a search for lower states in our DFT code (211 atoms): 46 s on one H100.", "HISS single point with a search for lower states in our DFT code, 2 runs (211 to 212 atoms): 54 to 64 s each on one H100.", "TASK single point with a search for lower states in our DFT code (211 atoms): 13 s on one H100.", "TASK single point with a search for lower states in our DFT code (212 atoms): 139 s on 16 vCPUs (AMD EPYC).", "HSE06 relaxation in our DFT code (424 atoms): 44 s on one H200."]}